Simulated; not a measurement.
{"material": "amorphous Ge₃₅Sb₃₂Te₃₃", "nominal_atomic_percent": {"Ge": 35.0, "Sb": 32.0, "Te": 33.0}, "how_its_cells_were_made": "A learned potential (a NEP) cooled 6 melts of about 100 atoms (starting temperature 1200 K) at 0.7 K/ps, under 0.3 GPa, and another, PET-MAD, annealed them. VASP, in r²SCAN+rVV10 without spin, then relaxed each glass's atoms and volume at 0 K. The melts were cooled under a load, which was chosen to bring six trial glasses near their measured densities. So fast a quench leaves more disorder than a real glass has, and the composition may really crystallise or unmix.", "cell": "Number 5 of 6. One cell's values scatter about the glass's.", "atoms_in_the_cell": {"Ge": 35, "Sb": 32, "Te": 33}, "structure": {"method": "A learned potential's quench, last relaxed in r²SCAN+rVV10 by our DFT code.", "cubic_cell_side_angstrom": 14.618, "positions_angstrom": {"Ge": [[7.93, 6.41, 8.7], [3.62, 11.03, 0.85], [5.62, 10.04, 12.04], [11.03, 13.81, 0.41], [13.06, 2.77, 14.43], [6.53, 13.06, 13.97], [13.3, 3.67, 2.15], [0.83, 8.86, 0.35], [1.38, 7.39, 6.59], [10.24, 1.67, 2.9], [1.99, 7.57, 13.16], [3.79, 2.1, 2.97], [4.82, 13.85, 12.38], [2.47, 4.19, 3.54], [9.15, 13.21, 5.48], [12.69, 3.73, 5.88], [13.65, 0.07, 9.37], [12.62, 7.5, 5.72], [7.41, 11.93, 6.8], [11.81, 4.62, 13.29], [9.23, 1.12, 5.08], [5.11, 7.51, 1.36], [14.33, 12.58, 1.44], [0.95, 5.54, 12.2], [13.18, 5.91, 11.68], [1.78, 1.97, 6.86], [11.7, 11.35, 3.53], [13.46, 8.96, 2.28], [11.68, 5.63, 7.14], [7.41, 4.04, 1.87], [5.79, 10.78, 14.36], [7.08, 8.82, 8.65], [14.4, 3.25, 7.67], [4.21, 2.68, 12.82], [12.06, 6.54, 9.52]], "Sb": [[5.5, 0.72, 4.56], [14.31, 10.7, 10.76], [1.98, 0.13, 2.63], [3.32, 1.16, 8.86], [13.03, 0.0, 6.69], [11.86, 6.62, 0.49], [5.29, 11.1, 5.38], [12.47, 9.21, 9.12], [5.37, 2.45, 0.8], [5.93, 7.35, 11.96], [14.57, 5.86, 1.29], [1.68, 14.19, 5.51], [14.1, 9.4, 6.8], [9.12, 14.29, 8.77], [7.93, 10.46, 10.73], [4.18, 6.2, 13.86], [4.61, 9.56, 7.74], [10.6, 11.77, 9.08], [7.19, 2.82, 5.45], [11.58, 12.21, 6.4], [10.95, 1.93, 6.97], [1.5, 13.96, 10.18], [4.28, 13.96, 6.76], [7.39, 9.51, 3.98], [12.09, 13.31, 11.05], [2.7, 4.36, 10.53], [6.83, 0.05, 1.46], [6.77, 12.73, 9.31], [9.31, 4.24, 12.4], [9.89, 0.62, 11.37], [13.87, 2.56, 10.24], [7.25, 9.08, 1.08]], "Te": [[12.2, 14.57, 2.88], [10.91, 4.25, 3.08], [9.14, 5.72, 6.48], [1.85, 8.77, 10.79], [12.14, 10.89, 0.74], [2.7, 0.49, 13.28], [0.97, 3.64, 14.1], [0.71, 5.58, 8.52], [9.31, 1.46, 0.41], [8.72, 11.9, 3.16], [2.98, 8.88, 2.27], [4.14, 6.85, 9.8], [8.87, 9.7, 6.92], [0.06, 11.0, 3.68], [0.12, 6.5, 4.42], [0.25, 2.48, 3.86], [4.32, 12.95, 2.46], [11.07, 8.56, 3.91], [3.95, 7.44, 6.0], [3.4, 3.86, 6.05], [5.74, 5.77, 3.22], [8.07, 5.76, 14.53], [11.12, 3.06, 10.07], [6.19, 1.34, 11.56], [1.39, 11.42, 14.11], [13.13, 0.28, 13.6], [7.17, 2.13, 8.18], [9.63, 6.74, 10.79], [0.9, 11.78, 8.41], [8.84, 12.68, 12.85], [3.78, 11.75, 11.08], [6.1, 4.57, 9.15], [12.82, 8.24, 12.93]]}}, "density": {"method": "The volume that VASP's r²SCAN+rVV10 gave after the learned potential's quench.", "known_error": "It was about 4% under the measured density in 32 chalcogenide glasses and films.", "g_per_cm3": 5.66}, "thermal_conductivity": {"method": "Calculated by the harmonic theory of Allen and Feldman, in r²SCAN+rVV10 without spin, by our plane-wave PAW DFT code. That relaxed the cell's atoms again at its volume, to 0.003 eV/Å, and found its force constants by perturbation theory, at 300 eV and Γ. They were interpolated to 4×4×4 wavevectors. The long-ranged forces of the Born charges are left out in this cell, where the filled and empty levels at that k-point, which may be a defect's, lie within 0.5 eV, and the levels there are smeared by 0.05 eV. A mode's diffusivity sums its couplings to the others by the heat flux, and we gave that sum's delta function a Gaussian's standard deviation of 0.32 meV, which is four spacings of the lower half of the modes. The modes have Bose–Einstein statistics, and the structure is frozen at every temperature. Anharmonicity, the long free paths of sound waves, any electrons' heat and a film's interfaces are left out.", "known_error": "It usually reads low, and it failed its check on changes. For about 35 chalcogenide glasses and films at room temperature, it gave a median of about 0.75 of the measured value, and 0.6 to 1.15 for eight in ten. Most bulk selenides read about 0.7, as did Ge₂Sb₂Te₅, the best-measured film, while one laboratory's films and two Te-rich glasses mostly read high. It followed the changes among bulk Ge–Ga–Se glasses, but among like tellurides it did worse than assuming none. Other temperatures are unchecked, and many such glasses soften or crystallise below 600 K.", "at_300_k_w_per_m_k": 0.158, "along_x_y_and_z_at_300_k_w_per_m_k": [0.148, 0.17, 0.157], "by_temperature_w_per_m_k": {"100 K": 0.148, "150 K": 0.154, "200 K": 0.156, "250 K": 0.157, "300 K": 0.158, "400 K": 0.159, "500 K": 0.159, "600 K": 0.159}}, "run_times": ["r²SCAN+rVV10 relaxation, perturbation theory and Allen–Feldman sums in our DFT code (100 atoms): 1,001 s on 16 vCPUs (AMD EPYC)."]}